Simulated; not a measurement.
{"formula": "Sr2TbAlSe5", "space_group": "Cmc2_1", "property": "point defect", "of": {"defect": "Sr on Tb's site"}, "method": {"name": "r²SCAN+rVV10 supercell at one k-point, searched from several starting structures in PBEsol, corrected for its size, and set against HSE06's band edges", "program": "VASP 6.6.1, with our DFT code for the band edges and the permittivity, and pydefect 0.10.1 for the correction", "known_error": "This sort of defect wasn't checked systematically, but donors' levels deeper than 0.1 eV were 0.4 eV from measured ones on average, and anion vacancies' 0.6 eV, and localised holes were up to 0.8 eV too deep; formation energies were 0.5 eV off for Schottky and Frenkel pairs, nearly all in halides, and a like calculation of neutral oxygen vacancies was 0.8 eV off."}, "notes": ["Charges from +1 to −1 were calculated, in a supercell of 54 atoms whose images lie 11.0 Å apart. There, at one mean-value k-point, away from Γ, VASP relaxed nine defect structures with PBEsol, and then, with r²SCAN+rVV10, the best at each charge that the defect held. A relaxation stops, often at its first step in the second functional, once it is predicted to gain under 4 meV more in the first or 8 meV in the second, and that gain is counted. One that runs out of steps may have up to 50 meV left. The size correction (after Kumagai and Oba) uses a static permittivity of 12.5 to 13.1 by axis.", "The remaining notes are on the crystal's structure and ground state.", "Tb is calculated as trivalent, with its 4f electrons held in the core, so their moment and levels are left out. Its PAW file is pslibrary's, regenerated with an added f projector that was set by agreement with VASP.", "The gap in r²SCAN+rVV10 is usually too narrow, but the 4f levels that are left out, above all Pr's and Tb's, can really lie inside a wide gap, and make the real one narrower still."], "caution": "Some of these results are doubtful; see the notes after them.", "values": {"host_band_gap_eV": 2.46, "stable_charges": [0, -1], "further_charges_may_be_stable": true, "transition_levels": [{"charges": "0/-1", "above_valence_band_eV": 0.38, "below_conduction_band_eV": 2.08, "kind": "hole localised at the defect"}], "formation_energy_with_fermi_level_at_valence_band_top_eV": {"+1": 1.85, "0": 1.33, "-1": 1.71}, "formation_energy_with_fermi_level_in_mid_gap_eV": 0.48, "growth_for_these_energies": {"favours_the_defect": "most", "chemical_potentials_from_elements_at_0_K_eV": {"Sr": -4.65, "Tb": -5.4}, "in_equilibrium_with": ["the phases into which the crystal would decompose, in its place", "solid SrSe from the Materials Project", "solid SrTb₂Se₄ from the Materials Project", "solid Tb₈Se₁₅ from the Materials Project"]}, "opposite_growth": {"chemical_potentials_from_elements_at_0_K_eV": {"Sr": -2.94, "Tb": -2.85}, "in_equilibrium_with": ["the phases into which the crystal would decompose, in its place", "elemental Al", "solid SrSe from the Materials Project", "solid SrAl₂Se₄ from the Materials Project", "solid SrTb₂Se₄ from the Materials Project"], "adds_to_formation_energy_eV": 0.85}, "unpaired_electrons_outside_4f_shells": {"0": 1, "-1": 0}, "capture_of_a_carrier": {"charge_before": 0, "captures": "electron", "zero_phonon_line_eV": 2.08, "relaxation_energy_eV": 0.42, "mean_phonon_energy_meV": 21, "huang_rhys_factor": 19.5, "classical_barrier_to_nonradiative_capture_eV": 1.67, "emission_peak_if_radiative_eV": 1.67, "emission_width_at_300_K_eV": 0.35}}, "structure": {"cell": {"a": 4.088, "b": 18.367, "c": 12.823}, "sites": [["Sr", "4a", 0, 0.1168, 0], ["Sr", "4a", 0, 0.1248, 0.3561], ["Tb", "4a", 0, 0.2064, 0.655], ["Al", "4a", 0, 0.4425, 0.2549], ["Se", "4a", 0, 0.0423, 0.6505], ["Se", "4a", 0, 0.2941, 0.0053], ["Se", "4a", 0, 0.3166, 0.3137], ["Se", "4a", 0, 0.356, 0.6761], ["Se", "4a", 0, 0.4975, 0.9148]], "relaxed_in": "r²SCAN+rVV10", "starting_structure": "a calculated one from the Alexandria database"}, "ground_state": {"method": "r²SCAN+rVV10", "program": "our DFT code", "energy_above_hull_meV_per_atom": 8, "magnetic_order_without_4f_moments": "none"}, "notes_on_the_results": {"notes": ["Aligned by the mean electrostatic potential, HSE06's valence-band top lies 0.30 eV below r²SCAN+rVV10's, and its conduction-band bottom 0.13 eV above r²SCAN+rVV10's, whose gap is 2.03 eV with the supercell's settings. The 4f electrons of Tb are held in the core, so any band edge, level or trapping that they would bring is left out. Unless it is said below, a deep level stays put while those edges move, so its depth changes by that edge's shift.", "At the level (0/−1) the hole is localised on a single Se (one with 5 Sr neighbours). Its energy is taken from the orbital that it empties, in the distorted cell with that orbital filled, since r²SCAN would spread it out, and moves with the valence-band top from r²SCAN to HSE06. It isn't known whether the defect can turn positive, since no starting structure put a second hole into the first one's distortion.", "At a charge of −1, it has 6 Se at 2.96 to 3.16 Å, where Tb had 6 Se at 2.76 to 3.01 Å. At a charge of 0 the defect has the localised hole. 54% of its orbital is on one Se, with 11% on another Se nearby. The first Se's 5 bonds to Sr, of 2.96 to 3.07 Å, lengthen by between 0.07 and 0.11 Å.", "At a charge of +1 it or the atoms near it can rearrange, but the best such structure that was found misses being stable by 0.52 eV where it comes nearest: it has 6 Se at 2.88 to 3.02 Å and 1 Al at 3.36 Å, where Tb had 6 Se at 2.76 to 3.01 Å, and lies 0.6 Å off the site, and 2 Se atoms have moved 0.8 to 0.9 Å off their sites, and two Se have formed a bond of 2.46 Å.", "These energies put the crystal 8 meV per atom above its competing phases of other formulas, which is within the functional's error, so it is taken as level with them, which narrows the chemical potentials' range or fixes them.", "At a charge of 0 the defect can capture an electron from the conduction-band bottom, which frees 2.08 eV. The atoms then move, by 2.8 amu^½ Å in mass-weighted distance, and give 0.42 eV to phonons, so the emission peaks at 1.67 eV. Of that relaxation, 0.18 eV is the correction for the cell's size, mostly for the ions' polarisation beyond it. The motion and its forces are only those within the cell. By the forces that set off that motion, the phonons' mean energy is 21 meV, and so the Huang–Rhys factor is 20. That makes the band 0.22 eV wide at half its height in the cold, and 0.35 eV at 300 K. The two states' parabolas cross 1.7 eV up, which is the classical barrier to capture without light. Any error in HSE06's gap passes into these energies. Stiff modes rule the phonons' mean energy, so the Huang–Rhys factor is a lower bound. In our tests in GaN, this method's emission peaks were 0.15 to 0.9 eV too low.", "With the Fermi level less than 0.75 eV below the conduction-band bottom its energy is below zero, so it would form until it had pushed the Fermi level back.", "Only the nearest neighbours are listed, so longer bonds may be left out. HSE06 often makes so wide a gap too narrow, by a few tenths of an eV or, in the widest, by over 2 eV, so levels may lie further from one edge or both than is given, and one just inside the true gap may be missed. The edges' error also passes into the formation energies of charged states, and of those with a shallow or localised carrier."]}, "run_times": {"this_property": ["Our DFT code, r²SCAN single point, 2 runs (18 atoms): 32 s (20 k-points) and 84 s (80 k-points) on 4 vCPUs (Intel Xeon).", "Our DFT code, r²SCAN single point with band energies (18 atoms, 20 k-points, bands at 48 k-points): 29 s on 16 vCPUs (Intel Xeon).", "Our DFT code, r²SCAN single point with band energies, 2 runs (18 atoms): 26 s (20 k-points, bands at 9 k-points) and 61 s (81 k-points, bands at 4 k-points) on 4 vCPUs (Intel Xeon).", "Our DFT code, HSE06 single point (18 atoms, 20 k-points): 3.3 min on 16 vCPUs (Intel Xeon).", "Our DFT code, r²SCAN DFPT Γ-point phonons, permittivity and Born charges with their ground state (18 atoms, 40 k-points, 384-point k-mesh for the field's response in a reduced basis): 40 min on 16 vCPUs (Intel Xeon).", "pydefect, finite-size charge corrections, 17 runs: 2 to 4 s each on 4 vCPUs (AMD EPYC), summing to 52 s.", "Its runs, timed or not, include those on the perfect crystal, and any on an element, but not those behind its hull of competing phases."]}}